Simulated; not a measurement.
{"formula": "RbK(OH)Br", "space_group": "P2_1/m", "property": "relaxed structure and formation energy", "method": {"name": "r²SCAN+rVV10", "program": "dft"}, "notes": ["A learned potential took the relaxation's first steps, and DFT finished it. No distortion of lower symmetry was looked for, except any that an order of spins or orbitals brings, so the crystal may be unstable against one.", "The hull is built from a list of measured and predicted phases of these elements, in the same method. Most of those were relaxed by a learned potential and then loosely by DFT, which in a few left the potential's cell as it was.", "The formation energy leaves out zero-point energy, which matters with so much hydrogen.", "Our list of phases has no other structure of this formula, so none was compared.", "The gap in r²SCAN+rVV10 is typically 20 to 30% too narrow, by our tests."], "values": {"formation_energy_eV_per_atom": -1.668, "energy_above_hull_meV_per_atom": 15, "cohesive_energy_eV_per_atom": 3.35, "band_gap_eV": 4.11, "gap_is_direct": true, "least_direct_gap_eV": 4.11, "density_g_per_cm3": 3.08, "volume_Å3_per_atom": 23.87, "magnetic_order": "none", "dimensions_of_bonding": 3, "is_polar": false, "nearest_neighbours_Å": {"O–H": 0.97, "K–O": 2.55, "Rb–O": 2.86, "H–Br": 3.05}, "neighbours": {"Rb": "2 O at 2.86 Å (98° apart) and 4 Br (3 at 3.45 and 1 at 3.52 Å) [RbO₂Br₄ octahedron, angles 72 to 102°]", "K": "3 O (1 at 2.55 and 2 at 2.78 Å) and 3 Br (2 at 3.34 and 1 at 3.44 Å) [KO₃Br₃ octahedron, angles 74 to 102°]", "O": "1 H at 0.97 Å, 3 K (1 at 2.55 and 2 at 2.78 Å) and 2 Rb at 2.86 Å", "H": "1 O at 0.97 Å, facing 2 Br at 3.05 Å (O–H···Br 135°)", "Br": "2 H at 3.05 Å (bonded to other atoms), 3 K (2 at 3.34 and 1 at 3.44 Å) and 4 Rb (3 at 3.45 and 1 at 3.52 Å)"}, "shortest_distances_of_other_pairs_Å": {"Rb–K": 3.6, "K–K": 3.73}, "lowest_mixture_of_other_formulas": [{"formula": "KOH", "space_group": "P2_1/c", "share_of_atoms": 0.6, "formation_energy_eV_per_atom": -1.481, "structure_is_from": "the Materials Project"}, {"formula": "RbBr", "space_group": "Pm-3m", "share_of_atoms": 0.4, "formation_energy_eV_per_atom": -1.985, "structure_is_from": "the Materials Project"}], "energy_above_that_mixture_meV_per_atom": 15}, "structure": {"cell": {"a": 6.77, "b": 4.321, "c": 8.61, "beta": 108.61}, "sites": [["Rb", "2e", 0.2082, 0.25, 0.3859], ["K", "2e", 0.2076, 0.25, 0.9676], ["O", "2e", 0.8126, 0.25, 0.8358], ["H", "2e", 0.6621, 0.25, 0.8003], ["Br", "2e", 0.6723, 0.25, 0.2845]], "relaxed_in": "r²SCAN+rVV10", "before_relaxation": {"source": "a calculated one from the Open Quantum Materials Database", "space_group": "P2_1/m", "cell": {"a": 6.861, "b": 4.378, "c": 8.747, "beta": 107.73}, "sites": [["Rb", "2e", 0.2062, 0.25, 0.3829], ["K", "2e", 0.2078, 0.25, 0.9618], ["O", "2e", 0.8151, 0.25, 0.8385], ["H", "2e", 0.666, 0.25, 0.7981], ["Br", "2e", 0.6745, 0.25, 0.2934]]}}, "notes_on_the_results": {"notes": ["The formation energy is relative to bcc Rb, bcc K, O₂ molecules, H₂ molecules and solid Br₂.", "The RbBr in the mixture lies 3 meV per atom below its usual form, which is in space group Fm-3m (COD 9009737).", "No moments survive from a start with parallel spins.", "The band gap is direct, at Γ."], "on_the_method": {"known_error": "On compounds with a large volume per atom in our tests, it missed measured formation enthalpies by 0.06 eV per atom and volumes by 1.7% on average. Its competing phases and elements may have used any of our builds. Put on one zero, their energies agreed within 0.13 meV per atom in nine of ten, but about one magnetic run in fifty ended in another state."}}, "run_times": {"relaxation_and_ground_state": ["The learned potential PET-MAD, first guess at the structure, which DFT may not use (10 atoms): 12 s on 4 vCPUs (AMD EPYC).", "r²SCAN+rVV10 single point, 2 runs (10 atoms): 15 s (36 k-points, spin-polarised) and 17 s (144 k-points) on 4 vCPUs (Intel Xeon).", "r²SCAN+rVV10 relaxation (10 atoms, 36 k-points, 5 steps): 6 s on 16 vCPUs (Intel Xeon).", "r²SCAN+rVV10 single point with band energies (10 atoms, 36 k-points, bands at 108 k-points): 9 s on 16 vCPUs (Intel Xeon).", "r²SCAN+rVV10 single point with band energies (10 atoms, 36 k-points, bands at 35 k-points): 19 s on 4 vCPUs (Intel Xeon).", "Together these used 8.2 vCPU-minutes."]}}